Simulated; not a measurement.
{"formula": "ScZnSn", "space_group": "P6_3/mmc", "property": "Mössbauer parameters", "of": {"nucleus": "119Sn"}, "method": {"name": "r²SCAN", "program": "dft", "known_error": "In our tests its isomer shifts missed 27 measured ones by 0.12 mm/s on average, and its splittings were typically a quarter off, and too large for tin(II)."}, "notes": ["The parameters are for atoms at rest. Velocities are for the γ ray of 23.87 keV. The splitting has the sign of eQVzz, for the excited level's tabulated quadrupole moment Q of −132 mb (Stone, IAEA, INDC(NDS)-0833, 2021).", "The isomer shift is against CaSnO₃ or SnO₂, from the density at the nucleus by a straight line that is fitted to the measured shifts of 27 sites. How well it ranks similar crystals hasn't been tested.", "Spin–orbit coupling is left out, which can move the gradients at and beside Sn. In our tests it moved some heavy elements' by next to nothing, and Bi's in Bi₂Se₃ by over half."], "caution": "The crystal's structure or ground state is in some doubt; see the notes after the results.", "values": {"sites": {"Sn": {"isomer_shift_mm_per_s": 1.67, "quadrupole_splitting_mm_per_s": -0.23, "Vzz_1e21_V_per_m2": 2.74, "asymmetry": 0, "Vzz_axis": "along c"}}}, "structure": {"cell": {"a": 4.559, "c": 6.597}, "sites": [["Sc", "2a", 0, 0, 0], ["Zn", "2c", "1/3", "2/3", 0.25], ["Sn", "2d", "1/3", "2/3", 0.75]], "relaxed_in": "r²SCAN", "starting_structure": "a calculated one from the Alexandria database"}, "ground_state": {"method": "r²SCAN", "program": "dft", "energy_above_hull_meV_per_atom": 52, "magnetic_order": "none"}, "notes_on_the_results": {"notes": ["At Sn, a coarser mesh of k-points changes the quadrupole splitting by 0.01 mm/s.", "By Löwdin's projections, Sn's valence shell holds 1.50 s and 3.69 p electrons, of which the p orbital along the axis of Vzz holds 1.23 electrons, and the two across it 1.23 each on average. These counts move charge from anions to cations, so they compare only between sites with like neighbours, and to about 0.03 electron. In our tests an imbalance of under 0.2 electron followed the gradient poorly. In a few test crystals an s electron was worth about +3.6 mm/s of shift, and a p electron −0.4.", "The remaining notes are on the crystal's structure and ground state.", "The crystal lies 52 meV per atom above another structure of this formula, one built by analogy with a form of LuZnSn, in space group P6_3/mmc too but with its atoms arranged differently."]}, "run_times": {"this_property": ["r²SCAN single point with electric field gradients (6 atoms, 4,212 k-points): 19 s on 16 vCPUs (Intel Xeon).", "r²SCAN single point with electric field gradients (6 atoms, 1,960 k-points): 38 s on 4 vCPUs (Intel Xeon).", "r²SCAN single point (6 atoms, 968 k-points): 15 s on 4 vCPUs (Intel Xeon).", "Together these used 8.6 vCPU-minutes."]}}